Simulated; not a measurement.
{"formula": "AgMnTe2", "space_group": "P1", "property": "band gap", "method": {"name": "HSE06, without phonons or spin–orbit coupling", "program": "dft", "known_error": "In our tests HSE06 left no gap in two magnets that are measured to have one of about 1 eV or more."}, "notes": ["The calculation keeps the crystal's symmetry, so it could miss a gap that needs orbitals or charges to order, or atoms to pair.", "The remaining notes are on the crystal's structure and ground state.", "r²SCAN+rVV10 can give a metal moments that are too large, or that the real one lacks, and can choose the wrong order."], "structure": {"cell": {"a": 3.892, "b": 7.336, "c": 8.013, "alpha": 75.09, "beta": 87.31, "gamma": 75.38}, "sites": [["Ag", "1a", 0, 0, 0], ["Ag", "1a", 0.1397, 0.5743, 0.5053], ["Mn", "1a", 0.3452, 0.1445, 0.6532], ["Mn", "1a", 0.9277, 0.0373, 0.348], ["Te", "1a", 0.3027, 0.3072, 0.2936], ["Te", "1a", 0.5463, 0.8113, 0.2433], ["Te", "1a", 0.7327, 0.3557, 0.773], ["Te", "1a", 0.9733, 0.8636, 0.6981]], "relaxed_in": "r²SCAN+rVV10", "starting_structure": "a calculated one from the Alexandria database"}, "values": {"band_gap_eV": 0.0}, "ground_state": {"method": "r²SCAN+rVV10", "program": "dft", "energy_above_hull_meV_per_atom": 70, "band_gap_eV": 0.0, "band_gap_with_spin_orbit_eV": 0.0, "magnetic_order": "ferrimagnetic"}, "notes_on_the_results": {"notes": ["Neither spin has a gap at the Fermi level in HSE06."]}, "run_times": {"this_property": ["HSE06 single point with band energies, 2 runs (8 atoms, 84 k-points, bands at 6 k-points, spin-polarised): 2.5 to 3.0 min each on 16 vCPUs (Intel Xeon).", "PBEsol+U single point, 2 runs (8 atoms, 16 k-points, spin-polarised): 13 to 15 s each on 4 vCPUs (Intel Xeon).", "PBEsol+U search for the lowest filling of the orbitals (8 atoms, 16 k-points, spin-polarised, light settings): 17 s on 4 vCPUs (Intel Xeon).", "Together these used 91 vCPU-minutes."]}}